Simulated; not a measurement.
{"formula": "CdSiP2", "space_group": "I-42d", "property": "point defect", "of": {"defect": "interstitial Si"}, "method": {"name": "r²SCAN supercell at one k-point, searched from several starting structures in PBEsol, corrected for its size, and set against HSE06's band edges, with the energies of the states that are stable or nearly so from a larger supercell of 96 atoms", "program": "VASP 6.6.1, with our DFT code for the band edges and the permittivity, and pydefect 0.10.1 for the correction", "known_error": "This sort of defect wasn't checked systematically, but donors' levels deeper than 0.1 eV were 0.4 eV from measured ones on average, and anion vacancies' 0.6 eV; formation energies were 0.5 eV off for Schottky and Frenkel pairs, nearly all in halides, and a like calculation of neutral oxygen vacancies was 0.8 eV off; those tests had no larger supercell."}, "notes": ["Charges from +4 to 0 were calculated, in a supercell of 48 atoms whose images lie 10.4 Å apart. There, at one mean-value k-point, away from Γ, VASP relaxed 27 defect structures with PBEsol, and then, with r²SCAN, the best at each charge that the defect held. A relaxation stops, often at its first step in the second functional, once it is predicted to gain under 4 meV more in the first or 8 meV in the second, and that gain is counted. One that runs out of steps may have up to 50 meV left. The size correction (after Kumagai and Oba) uses a static permittivity of 11.8 to 12.3 by axis.", "The remaining notes are on the crystal's structure and ground state.", "The gap in r²SCAN is typically 20 to 30% too narrow, by our tests."], "caution": "Some of these results are doubtful; see the notes after them.", "values": {"host_band_gap_eV": 2.01, "stable_charges": [4, 3, 2, 0], "further_charges_may_be_stable": true, "transition_levels": [{"charges": "+4/+3", "above_valence_band_eV": 0.06, "below_conduction_band_eV": 1.95}, {"charges": "+3/+2", "above_valence_band_eV": 0.32, "below_conduction_band_eV": 1.69}, {"charges": "+2/0", "above_valence_band_eV": 1.05, "below_conduction_band_eV": 0.96}], "formation_energy_with_fermi_level_at_valence_band_top_eV": {"+4": 1.51, "+3": 1.57, "+2": 1.89, "+1": 3.24, "0": 3.99}, "formation_energy_with_fermi_level_in_mid_gap_eV": 3.9, "growth_for_these_energies": {"favours_the_defect": "most", "chemical_potentials_from_elements_at_0_K_eV": {"Si": 0.0}, "in_equilibrium_with": ["elemental Si"]}, "opposite_growth": {"chemical_potentials_from_elements_at_0_K_eV": {"Si": -0.55}, "in_equilibrium_with": ["solid CdP₂ from the Materials Project"], "adds_to_formation_energy_eV": 0.55}, "unpaired_electrons": {"+4": 0, "+3": 1, "+2": 0, "0": 0}, "capture_of_a_carrier": {"charge_before": 1, "captures": "electron", "zero_phonon_line_eV": 1.27, "relaxation_energy_eV": 1.19, "mean_phonon_energy_meV": null, "huang_rhys_factor": null, "classical_barrier_to_nonradiative_capture_eV": null, "emission_peak_if_radiative_eV": null, "emission_width_at_300_K_eV": null}}, "structure": {"cell": {"a": 5.694, "c": 10.482}, "sites": [["Cd", "4a", 0, 0, 0], ["Si", "4b", 0, 0, 0.5], ["P", "8d", 0.2962, 0.25, 0.125]], "relaxed_in": "r²SCAN", "starting_structure": "a calculated one from the Open Quantum Materials Database"}, "ground_state": {"method": "r²SCAN", "program": "our DFT code", "energy_above_hull_meV_per_atom": 0, "magnetic_order": "none"}, "notes_on_the_results": {"notes": ["Aligned by the mean electrostatic potential, HSE06's valence-band top lies 0.30 eV below r²SCAN's, and its conduction-band bottom 0.10 eV above r²SCAN's, whose gap is 1.61 eV with the supercell's settings. Unless it is said below, a deep level stays put while those edges move, so its depth changes by that edge's shift.", "With r²SCAN, VASP also relaxed the states that are stable or nearly so in a larger supercell, of 96 atoms whose images lie 13.2 Å apart, and corrected them likewise. That changed their energies by −0.09 eV at +4, −0.02 eV at +3, +0.02 eV at +2, +0.07 eV at +1 and +0.22 eV at 0. The results include those changes, while the structures, the relaxation that follows a capture and any other state's energy are the first cell's. Counting from the valence-band top, the first cell alone gave (+4/+3) at 0.00 eV; (+3/+2) at 0.27 eV; (+2/0) at 0.95 eV. A still larger cell might move the formation energy by up to as much again, either way.", "The level (+2/0) takes more than one electron at once (negative U), and there the charge +1 lies 0.30 eV higher.", "At a charge of +2, it has 4 P at 2.35 to 2.49 Å and 1 Cd at 2.86 Å. At a charge of +3, with one unpaired electron and 45% of the atoms' spin on one Si and two P, it has 4 P at 2.29 to 2.43 Å. At a charge of +4, it has 4 P at 2.26 to 2.38 Å. At a charge of 0, it has 2 P at 2.18 to 2.51 Å and 1 Si at 2.22 Å, and one P atom has moved 0.7 Å away from it.", "At a charge of +1 the defect can capture an electron from the conduction-band bottom, which frees 1.27 eV. The atoms then rearrange, by 18.0 amu^½ Å in mass-weighted distance, and give 1.19 eV to phonons, so the emission peaks at 0.08 eV. Of that relaxation, 0.04 eV is the correction for the cell's size, mostly for the ions' polarisation beyond it. The motion and its forces are only those within the cell. An atom moves by 1.5 Å or more, so that distance is too long if a like site lies nearer. By the forces that set off that motion, the phonons' mean energy is 11 meV, and so the Huang–Rhys factor is 107. That makes the band 0.27 eV wide at half its height in the cold, and 0.59 eV at 300 K. The two states' parabolas cross 0.00 eV up, which is the classical barrier to capture without light. Any error in HSE06's gap passes into these energies. This capture is at the level (+1/0), 0.75 eV above the valence-band top and 1.27 eV below the conduction-band bottom. That isn't among the levels above, since the state at a charge of +1 misses being stable by 0.30 eV where it comes nearest. In that state, with one unpaired electron and 31% of the atoms' spin on one Si, it has 4 P at 2.32 to 2.60 Å and 1 Cd at 2.76 Å. One pair of parabolas doesn't describe so long a move, so the phonons' energy, the Huang–Rhys factor and the barrier can't be trusted. By these energies so much of what the capture frees goes to phonons that it would hardly give light, so its peak and width are only for information. In our tests in GaN, this method's emission peaks were 0.15 to 0.9 eV too low.", "No run was made at a negative charge, since the search stops where PBEsol shows no level of the defect's own for more electrons, so such a state isn't ruled out. That near the valence-band top, and at so high a charge, (+4/+3) may not lie in the gap at all, given the error of the correction for the cell's size.", "The size correction reaches 3.0 eV in the first supercell, so the energy at a charge of +4 and +3 is less sure. The level (+4/+3) lies inside r²SCAN's own valence band, and would leave the gap if it moved with that edge to HSE06's. Each charge's spin was chosen in PBEsol, at a k-point that splits degenerate levels, so a higher one may be the true one. Only its likeliest places were calculated, so a lower one may have been missed. Only the nearest neighbours are listed, so longer bonds may be left out."]}, "run_times": {"this_property": ["Our DFT code, r²SCAN single point (8 atoms, 75 k-points): 7 s on 4 vCPUs (AMD EPYC).", "Our DFT code, HSE06 single point with band energies (8 atoms, 75 k-points, bands at 3 k-points): 36 s on 16 vCPUs (AMD EPYC).", "Our DFT code, r²SCAN single point with band energies (8 atoms, 5×5×5 k-mesh, bands at 4 k-points): 8 s on 4 vCPUs (AMD EPYC).", "Our DFT code, r²SCAN DFPT Γ-point phonons, permittivity and Born charges with their ground state (8 atoms, 5×5×5 k-mesh, further k-points of its own for the field's response): 20 s on 16 vCPUs (AMD EPYC).", "pydefect, finite-size charge corrections, 28 runs: 2 to 3 s each on 4 vCPUs, summing to 59 s.", "Its runs, timed or not, include those on the perfect crystal, and any on an element, but not those behind its hull of competing phases."]}}